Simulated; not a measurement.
{"formula": "Y2AgAu3Zn4", "space_group": "P-4m2", "property": "relaxed structure and formation energy", "method": {"name": "r²SCAN", "program": "our DFT code", "known_error": "On alloys and other crystals with few anions or none in our tests, it missed measured formation enthalpies by 0.05 eV per atom and volumes by 1.5% on average. Its competing phases and elements may have used any of our builds. Put on one zero, their energies agreed within 0.13 meV per atom in nine of ten, but about one magnetic run in fifty ended in another state."}, "notes": ["A learned potential took the relaxation's first steps, and DFT finished it. No distortion of lower symmetry was looked for, except any that an order of spins or orbitals brings, so the crystal may be unstable against one.", "The values with spin–orbit coupling rest on a further run, with no atom moved. All the others leave it out. In our tests on six compounds, our DFT code and VASP differed by 0.01 eV per atom on average in the coupling's effect on the formation energy.", "The hull is built from a list of measured and predicted phases of these elements, in the same method. Most of those were relaxed by a learned potential and then loosely by DFT, which in a few left the potential's cell as it was.", "In our tests the cohesive energies of 22 transition metals missed by 0.4 eV per atom on average, and a compound carries its elements' errors in proportion.", "The states at the Fermi level are averaged over about 0.1 eV.", "A label such as Au1 counts that element's sites, in the structure's order.", "The formation energy is relative to hcp Y (ferromagnetic in r²SCAN, unlike the real metal; the moments lower that metal by about 40 meV per Y atom), fcc Ag, fcc Au and hcp Zn.", "Our list of phases has no other structure of this formula, so none was compared."], "structure": {"cell": {"a": 4.075, "c": 11.581}, "sites": [["Y", "2g", 0, 0.5, 0.2553], ["Ag", "1a", 0, 0, 0], ["Au", "1b", 0.5, 0.5, 0], ["Au", "2g", 0, 0.5, 0.6442], ["Zn", "1c", 0.5, 0.5, 0.5], ["Zn", "1d", 0, 0, 0.5], ["Zn", "2g", 0, 0.5, 0.8612]], "relaxed_in": "r²SCAN", "before_relaxation": {"source": "a calculated one from the Alexandria database", "space_group": "P-4m2", "cell": {"a": 4.083, "c": 11.891}, "sites": [["Y", "2g", 0, 0.5, 0.2518], ["Ag", "1a", 0, 0, 0], ["Au", "1b", 0.5, 0.5, 0], ["Au", "2g", 0, 0.5, 0.6457], ["Zn", "1c", 0.5, 0.5, 0.5], ["Zn", "1d", 0, 0, 0.5], ["Zn", "2g", 0, 0.5, 0.8593]]}}, "values": {"formation_energy_eV_per_atom": -0.505, "energy_above_hull_meV_per_atom": 45, "cohesive_energy_eV_per_atom": 3.23, "band_gap_eV": 0.0, "states_at_fermi_level_per_eV_per_atom": 0.46, "unenhanced_sommerfeld_coefficient_mJ_per_K2_per_mol_of_atoms": 1.08, "density_g_per_cm3": 9.83, "volume_Å3_per_atom": 19.23, "magnetic_order": "none", "formation_energy_with_spin_orbit_eV_per_atom": -0.526, "band_gap_with_spin_orbit_eV": 0.0, "states_at_fermi_level_with_spin_orbit_per_eV_per_atom": 0.46, "dimensions_of_bonding": 3, "is_polar": false, "nearest_neighbours_Å": {"Au–Zn": 2.51, "Ag–Zn": 2.6, "Y–Au": 3.11}, "neighbours": {"Y": "6 Au (4 at 3.11 and 2 at 3.59 Å), 8 Zn (4 at 3.18 and 4 at 3.49 Å) and 2 Ag at 3.59 Å", "Ag": "4 Zn at 2.60 Å, 4 Au at 2.88 Å and 4 Y at 3.59 Å", "Au1": "4 Zn at 2.60 Å, 4 Ag at 2.88 Å and 4 Y at 3.59 Å", "Au2": "5 Zn (1 at 2.51 and 4 at 2.63 Å) and 4 Y at 3.11 Å", "Zn1 and Zn2": "4 Au at 2.63 Å, 4 Zn at 2.88 Å and 4 Y at 3.49 Å [distorted cuboctahedron]", "Zn3": "3 Au (1 at 2.51 and 2 at 2.60 Å), 2 Ag at 2.60 Å and 4 Y at 3.18 Å"}, "lowest_mixture_of_other_formulas": [{"formula": "Y3Au4Zn7", "space_group": "C2/m", "share_of_atoms": 0.7, "formation_energy_eV_per_atom": -0.577, "structure_is_from": "Alexandria"}, {"formula": "YAu2", "space_group": "I4/mmm", "share_of_atoms": 0.1, "formation_energy_eV_per_atom": -0.919, "structure_is_from": "the Materials Project"}, {"formula": "YAu2Zn3", "space_group": "P6/mmm", "share_of_atoms": 0.1, "formation_energy_eV_per_atom": -0.538, "structure_is_from": "OQMD"}, {"formula": "Ag", "share_of_atoms": 0.1}], "energy_above_that_mixture_meV_per_atom": 45}, "notes_on_the_results": {"notes": ["No lower state came from starting with parallel or opposed spins."]}, "run_times": {"relaxation_and_ground_state": ["The learned potential PET-MAD, first guess at the structure, which DFT may not use (10 atoms): 12 s on 4 vCPUs (AMD EPYC).", "Our DFT code, r²SCAN single point, 9 runs (10 atoms): from 9 s (243 k-points, light settings) to 35 s (243 k-points, spin-polarised, light settings) on 4 vCPUs (AMD EPYC), summing to 2.8 min.", "Our DFT code, r²SCAN single point, 4 runs (20 atoms, spin-polarised, light settings): from 19 s (98 k-points) to 30 s (108 k-points) on 16 vCPUs (AMD EPYC), summing to 98 s.", "Our DFT code, r²SCAN relaxation (10 atoms, 196 k-points, 5 steps): 20 s on 4 vCPUs (AMD EPYC).", "Our DFT code, r²SCAN relaxation (10 atoms, 432 k-points, 5 steps): 17 s on 16 vCPUs (AMD EPYC).", "Our DFT code, r²SCAN single point with band energies (10 atoms, 256 k-points, bands at 115 k-points): 17 s on 16 vCPUs (AMD EPYC).", "Our DFT code, r²SCAN single point with density of states (10 atoms, 147 k-points, 1,176-point k-mesh for the density of states): 15 s on 16 vCPUs (AMD EPYC).", "Our DFT code, r²SCAN+SOC single point with density of states (10 atoms, 147 k-points, 1,176-point k-mesh for the density of states): 38 s on 16 vCPUs (AMD EPYC).", "Together these used 62 vCPU-minutes."]}}